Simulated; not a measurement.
{"formula": "FePd4PtP", "space_group": "P4/mmm", "property": "altermagnetism and spin splitting", "method": {"name": "r²SCAN", "program": "dft", "known_error": "Its classing of a given order agreed with a second analysis for all 137 antiferromagnets in our tests, so it is as sure as the calculated order and structure."}, "notes": ["The values leave out spin–orbit coupling.", "The remaining notes are on the crystal's structure and ground state.", "r²SCAN puts the magnetic metals Cr, Fe and Co too low in energy beside many of their compounds, so one that has been made can seem unstable, most of all where that element is among its competing phases.", "A non-collinear magnetic order, of which none was calculated, may be lower.", "r²SCAN can give a metal moments that are too large, or that the real one lacks, and can choose the wrong order."], "structure": {"cell": {"a": 3.875, "c": 6.862}, "sites": [["Fe", "1a", 0, 0, 0], ["Pd", "4i", 0, 0.5, 0.2913], ["Pt", "1c", 0.5, 0.5, 0], ["P", "1d", 0.5, 0.5, 0.5]], "relaxed_in": "r²SCAN", "starting_structure": "a calculated one from the Open Quantum Materials Database"}, "values": {"is_altermagnet": false, "largest_spin_moment_within_a_sphere_μB": 3.62}, "ground_state": {"method": "r²SCAN", "program": "dft", "energy_above_hull_meV_per_atom": 2, "magnetic_order": "antiferromagnetic"}, "notes_on_the_results": {"notes": ["In the calculated order, spins are parallel out to 5.48 Å, and opposed in all of the Fe–Fe pairs at 6.86 Å and in none at 7.75 Å. The real crystal's pattern can be another.", "It isn't an altermagnet, since a translation takes one spin's atoms to the other's, which makes the two spins' bands the same at every k-point. None of the orders that were searched is one."]}}